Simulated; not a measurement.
{"formula": "Na2LaYTe4", "space_group": "P2/m", "property": "spin–orbit splittings at the band edges", "method": {"name": "r²SCAN with spin–orbit coupling", "program": "dft", "known_error": "In our tests on 11 semiconductors with no atom heavier than tellurium, r²SCAN's split-off energies were typically 5% under the measured ones (in Carrier and Wei, arXiv:cond-mat/0403409), while its gaps are usually too narrow, and its spin splittings have had only one test against measurement (Sakano et al., arXiv:1205.3005)."}, "notes": ["The bands, and so the gap, were made self-consistent with spin–orbit coupling, with no atom moved.", "The crystal has an inversion, which with time reversal keeps every level twofold, so no band's spins are split.", "Coordinates of k are in the reciprocal axes of the conventional cell.", "The remaining notes are on the crystal's structure and ground state.", "The gap in r²SCAN+rVV10 is typically 20 to 30% too narrow, by our tests.", "With spin–orbit coupling a gap in r²SCAN+rVV10 is usually too narrow, so it needn't be nearer the real one than the gap without."], "values": {"r²SCAN_gap_without_the_coupling_eV": 1.66, "r²SCAN_gap_with_the_coupling_eV": 1.39, "valence_top_at": "Γ", "conduction_bottom_at": "zone-boundary point k = (0.5, 0.5, −0.5)", "valence_split_off_energy_eV": 0.84, "valence_spin_splitting_meV": 0, "valence_spin_splitting_coefficient_α_eV_Å": 0, "conduction_spin_splitting_meV": 0, "conduction_spin_splitting_coefficient_α_eV_Å": 0}, "structure": {"cell": {"a": 7.813, "b": 4.506, "c": 7.863, "beta": 109.3}, "sites": [["Na", "1a", 0, 0, 0], ["Na", "1e", 0.5, 0.5, 0], ["La", "1f", 0, 0.5, 0.5], ["Y", "1g", 0.5, 0, 0.5], ["Te", "2m", 0.258, 0, 0.7433], ["Te", "2n", 0.2638, 0.5, 0.2621]], "relaxed_in": "r²SCAN+rVV10", "starting_structure": "a calculated one from the Alexandria database"}, "ground_state": {"method": "r²SCAN+rVV10", "program": "dft", "energy_above_hull_meV_per_atom": 7, "magnetic_order": "none"}, "notes_on_the_results": {"notes": ["Without the coupling, the valence edge at Γ has three levels within 89 meV. With it, the second pair of levels there lies 63 meV lower than the first, and the third 873 meV lower. That fits one threefold level which the crystal field has split, with a split-off energy of 839 meV, though the levels' orbitals weren't examined.", "Without the coupling, the conduction edge isn't a threefold level that lies clear of the other bands, so it gets no split-off energy."]}, "run_times": {"this_property": ["r²SCAN single point, 2 runs (8 atoms): 15 s (32 k-points) and 34 s (128 k-points) on 4 vCPUs (Intel Xeon).", "r²SCAN single point with band energies, 2 runs (8 atoms, 32 k-points): 23 s (bands at 25 k-points) and 40 s (bands at 94 k-points) on 4 vCPUs (Intel Xeon).", "r²SCAN+SOC single point with band energies (8 atoms, 32 k-points, with a search for the band edges over many further k-points): 17 s on 16 vCPUs (Intel Xeon).", "Together these used 12 vCPU-minutes."]}}